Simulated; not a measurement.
{"title": "Re dissolved in Al₃Sc", "series": ["Guests in Al₃Sc, on the Al site", "Guests in Al₃Sc, on the Sc site", "Re in intermetallic compounds, on a host atom's site"], "method": "Plane-wave PAW DFT in our DFT code, in a neutral periodic cell of the ideal crystal, of fixed size, at 0 K, with no zero-point energy or spin–orbit coupling. The learned potential PET-OMat-S 1.0 proposed starting structures, and gives none of the values. r²SCAN relaxed them with quicker settings: a 2×2×2 k-mesh, a smearing of 0.2 eV, coarser grids, larger cores for a host's late metals, and plane waves that fade out around 390 eV. r²SCAN's energies are single points at those structures, on a 6×6×6 mesh (interpolated from a coarser one) with that cutoff at 450 eV and a search for lower electronic and magnetic states, and are extrapolated from a smearing of 0.1 eV to none. PBEsol, RPBE and optB86b-vdW gave single points on the coarse mesh, with spin only where r²SCAN has moments and with those structures stretched to each one's own lattice, and take r²SCAN's correction for the mesh.", "definitions": "A solution energy is that of putting one guest atom in the crystal, and is positive where that costs energy. The guest comes from hexagonal close-packed Re. A removed host atom goes to a reservoir at either of two limits. Each is where the host meets that pure element (face-centred cubic Al; hexagonal close-packed Sc) or, if that comes first, where the other element's vacancies cost nothing. Each method has its own limits, which are named as in r²SCAN. These are outer bounds, which ignore antisites, the host's other compounds and any that the guest would form. A relaxation volume is by how much the defect would swell a free crystal, from the cell's pressure. The strain energy is roughly what that swelling would take off the solution energy, and hasn't been taken off. A route's highest saddle includes the making of any vacancy, and so is its activation energy in equilibrium, along its easiest direction. Routes and sites that aren't listed aren't compared, and may be lower.", "known_errors": "These solution energies haven't been checked against measurements. In compounds, activation energies were on average 51% off the measured ones, and 9 of 10 were too high. That misses our mark for the values. In tests, a final mesh 1.6 times as dense moved 9 solution energies by 0.03 eV on average (0.9% of their size, and 0.06 eV at most). Cells of twice the size moved 15 solution energies by 0.05 eV on average (1.4% of their size, and 0.19 eV at most). VASP in our DFT code's place moved 9 solution energies by 0.01 eV on average (0.3% of their size, and 0.03 eV at most).", "host": {"name": "Al₃Sc", "structure": "Cu₃Au type", "space_group": "Pm-3m (221)", "r²SCAN lattice constants, Å": [4.087, 4.087, 4.087], "r²SCAN bulk modulus, GPa": 94, "supercell": "108 sites, at least 12.26 Å from their images", "formation energy, eV per atom": {"r²SCAN": -0.49, "PBEsol": -0.47, "RPBE": -0.44, "optB86b-vdW": -0.48}, "r²SCAN mean Bader charges, e": {"Al": -0.42, "Sc": 1.26}, "r²SCAN chemical potentials, in eV from the pure elements'": {"Al-rich": {"Al": 0.0, "Sc": -1.97}, "Sc-rich": {"Al": -0.66, "Sc": 0.0}}}, "sites": {"on the Al site": {"solution energy, eV": {"against pure Al": {"r²SCAN": 0.46, "PBEsol": 0.64, "RPBE": 0.51, "optB86b-vdW": 0.61}, "Al-rich": {"r²SCAN": 0.46, "PBEsol": 0.64, "RPBE": 0.51, "optB86b-vdW": 0.61}, "Sc-rich": {"r²SCAN": -0.19, "PBEsol": 0.01, "RPBE": -0.07, "optB86b-vdW": -0.03}}, "agreement": "r²SCAN, PBEsol, RPBE and optB86b-vdW put its value against pure Al from 0.46 to 0.64 eV, a spread of 39% of r²SCAN's value.", "in r²SCAN": {"guest's nearest atoms' distances, Å": {"Al": [2.77, 2.77, 2.77, 2.77, 2.77, 2.77, 2.77, 2.77], "Sc": [2.91, 2.91, 2.91, 2.91]}, "guest's Bader charge, e": -3.45, "guest's Bader volume, Å³": 32.3, "guest's moment, μB": 0.0, "relaxation volume, Å³": -1.1, "those distances in the perfect crystal, Å": {"Al": [2.89, 2.89, 2.89, 2.89, 2.89, 2.89, 2.89, 2.89], "Sc": [2.89, 2.89, 2.89, 2.89]}, "guest's distance from the site, Å": 0.0, "largest move of a host atom, Å": 0.12, "strain energy of the fixed cell, eV": 0.0, "atoms around the guest (x y z from it, Å)": "Al 0.00 -1.94 1.97; Al 0.00 1.95 1.97; Al -1.95 0.00 1.97; Al 1.95 0.00 1.97; Al -1.95 0.00 -1.97; Al 0.00 -1.94 -1.97; Al 0.00 1.95 -1.97; Al 1.95 0.00 -1.97; Sc 2.06 -2.06 0.00; Sc -2.06 -2.06 0.00; Sc -2.06 2.06 0.00; Sc 2.06 2.06 0.00"}}, "on the Sc site": {"solution energy, eV": {"against pure Sc": {"r²SCAN": 2.56, "PBEsol": 2.63, "RPBE": 2.42, "optB86b-vdW": 2.64}, "Al-rich": {"r²SCAN": 0.59, "PBEsol": 0.73, "RPBE": 0.67, "optB86b-vdW": 0.72}, "Sc-rich": {"r²SCAN": 2.56, "PBEsol": 2.63, "RPBE": 2.42, "optB86b-vdW": 2.64}}, "agreement": "r²SCAN, PBEsol, RPBE and optB86b-vdW put its value against pure Sc from 2.42 to 2.64 eV, a spread of 9% of r²SCAN's value.", "in r²SCAN": {"guest's nearest atoms' distances, Å": {"Al": [2.64, 2.64, 2.64, 2.81, 2.81, 2.81, 2.81, 2.81, 2.82, 3.04, 3.04, 3.04]}, "guest's Bader charge, e": -3.64, "guest's Bader volume, Å³": 34.0, "guest's moment, μB": 0.0, "relaxation volume, Å³": -9.9, "those distances in the perfect crystal, Å": {"Al": [2.89, 2.89, 2.89, 2.89, 2.89, 2.89, 2.89, 2.89, 2.89, 2.89, 2.89, 2.89]}, "guest's distance from the site, Å": 0.3, "largest move of a host atom, Å": 0.1, "strain energy of the fixed cell, eV": 0.02, "atoms around the guest (x y z from it, Å)": "Al -1.86 0.15 1.86; Al 0.16 -1.87 1.86; Al -1.86 -1.87 -0.16; Al -1.79 2.15 -0.17; Al 0.17 2.15 1.80; Al 2.16 0.16 1.79; Al -1.79 0.16 -2.16; Al 2.16 -1.80 -0.17; Al 0.17 -1.80 -2.16; Al 0.18 2.14 -2.15; Al 2.15 2.14 -0.18; Al 2.15 0.17 -2.15"}}}, "compared": {"Al-rich": {"lowest of these sites": {"r²SCAN": "Al site", "PBEsol": "Al site", "RPBE": "Al site", "optB86b-vdW": "Al site"}, "each route's highest saddle over the guest on its lowest site, eV": {"by Al vacancies": {"r²SCAN": 3.93, "PBEsol": 3.9, "RPBE": 3.54, "optB86b-vdW": 3.7}}}, "Sc-rich": {"lowest of these sites": {"r²SCAN": "Al site", "PBEsol": "Al site", "RPBE": "Al site", "optB86b-vdW": "Al site"}, "each route's highest saddle over the guest on its lowest site, eV": {"by Al vacancies": {"r²SCAN": 3.28, "PBEsol": 3.27, "RPBE": 2.96, "optB86b-vdW": 3.06}}}}, "run_times": ["r²SCAN relaxation of the perfect supercell, in our DFT code (108 atoms): 33 s on 16 vCPUs (AMD EPYC).", "r²SCAN single points at the full cutoff, on the fine mesh with a search for lower electronic states, and on the coarse mesh, in our DFT code (108 atoms): 340 s on 16 vCPUs (AMD EPYC).", "single points in PBEsol, RPBE, optB86b-vdW, in our DFT code (108 atoms): 67 s on 8 vCPUs (AMD EPYC).", "relaxations of a reference crystal or molecule in each functional, in our DFT code, 8 runs (1 to 4 atoms): 5 to 20 s each on 8 vCPUs (AMD EPYC).", "a search for single sites' forms with the learned potential PET-OMat-S 1.0, which only proposes structures, 2 runs (108 atoms): 60 to 66 s each on 4 vCPUs (AMD EPYC).", "r²SCAN relaxations of one site, in our DFT code, 2 runs (108 atoms): 142 to 257 s each on 8 vCPUs (AMD EPYC, Intel Xeon).", "r²SCAN single points at the full cutoff, on the fine mesh with a search for lower electronic states, and on the coarse mesh, in our DFT code, 2 runs (108 atoms): 27 to 29 s each on one H100.", "single points in PBEsol, RPBE, optB86b-vdW, in our DFT code, 2 runs (108 atoms): 10 s each on one H100."]}